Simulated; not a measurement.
{"formula": "Ag5IF4", "space_group": "C2/m", "property": "spin–orbit splittings at the band edges", "method": {"name": "r²SCAN with spin–orbit coupling", "program": "dft", "known_error": "In our tests on 11 semiconductors with no atom heavier than tellurium, r²SCAN's split-off energies were typically 5% under the measured ones (in Carrier and Wei, arXiv:cond-mat/0403409), while its gaps are usually too narrow, and its spin splittings have had only one test against measurement (Sakano et al., arXiv:1205.3005)."}, "notes": ["The bands, and so the gap, were made self-consistent with spin–orbit coupling, with no atom moved.", "The crystal has an inversion, which with time reversal keeps every level twofold, so no band's spins are split.", "Coordinates of k are in the reciprocal axes of the conventional cell.", "The remaining notes are on the crystal's structure and ground state.", "r²SCAN puts Cu's and Ag's filled d levels too high, so such a compound's gap is typically 1 to 2 eV too narrow, and can close."], "values": {"r²SCAN_gap_without_the_coupling_eV": 0.45, "r²SCAN_gap_with_the_coupling_eV": 0.4, "valence_top_at": "zone-boundary point k = (0, 0, 0.5)", "conduction_bottom_at": "Γ", "valence_spin_splitting_meV": 0, "valence_spin_splitting_coefficient_α_eV_Å": 0, "conduction_spin_splitting_meV": 0, "conduction_spin_splitting_coefficient_α_eV_Å": 0}, "structure": {"cell": {"a": 9.719, "b": 4.046, "c": 9.72, "beta": 119.98}, "sites": [["Ag", "2a", 0, 0, 0], ["Ag", "4i", 0.2094, 0, 0.8373], ["Ag", "4i", 0.3594, 0, 0.626], ["I", "2c", 0, 0, 0.5], ["F", "4i", 0.173, 0, 0.2561], ["F", "4i", 0.3985, 0, 0.1086]], "relaxed_in": "r²SCAN", "starting_structure": "a calculated one from the Alexandria database"}, "ground_state": {"method": "r²SCAN", "program": "dft", "energy_above_hull_meV_per_atom": 10, "magnetic_order": "none"}, "notes_on_the_results": {"notes": ["Without the coupling, neither edge is a threefold level that lies clear of the other bands, so no split-off energy is given."]}, "run_times": {"this_property": ["r²SCAN+SOC single point with band energies (10 atoms, 120 k-points, with a search for the band edges over many further k-points): 17 s on 16 vCPUs (AMD EPYC)."]}}